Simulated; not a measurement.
{"property": "binding of a point defect to a dislocation", "host": "AlSb", "host_structure": "zinc-blende", "dislocation": "90° Shockley partial", "burgers_vector": "1/6⟨112⟩, 2.52 Å long", "line": "⟨110⟩", "glide_plane": "{111}", "core": "Sb core", "form": "glide set, with the double-period reconstruction", "defect": "Se in place of Sb", "series": ["Substitutes for Sb, and its vacancy, at the 90° Shockley partial (Sb core; double period) in AlSb, by defect", "Se in place of Sb at the dislocations of AlSb, by dislocation"], "definition": "The defect's energy in the perfect crystal less that at its best place found at the core, each over the same cell without it, so that a positive value means attraction. The defect is defined by the atoms added and removed, and may take any shape. The main value has the Fermi level 40% of the way up each method's own gap, which is about as near to the middle as the clean cores stay neutral in both r²SCAN and HSE06, and on each side the charge that HSE06 makes stable there, among those found. The cores' own bands keep their filling.", "cell": "A periodic cell of 576 atoms, 17.5 Å long along the line, has two straight dislocations of opposite sign, joined by a ribbon of intrinsic stacking fault. Each lies 21 Å from the nearest other, and the cell was strained to cancel its mean stress, except along the line. The two cores are chemically unlike, and can carry opposite charges, which shifts each one's electrostatic potential. One dislocation takes the defect.", "method": "Plane-wave PAW DFT in our DFT code, at 0 K, with no vibrations or spin–orbit coupling. Every run has a cutoff of 330 eV (the middle of its fade, and below the program's default for many elements), with our DFT code's larger frozen core for Sb, and Gaussian smearing of 0.01 eV. r²SCAN relaxed the structures, at its own lattice. The values in HSE06 and a dielectric-dependent r²SCAN hybrid (9.7% exact exchange, which is 1/ε∞ in r²SCAN) are single points on those. Each supercell's energy follows our DFT code's search for lower electronic states, magnetic ones included. The reference is a perfect supercell of 576 atoms with the same length along the line. Forces are under 0.02 eV/Å, at the k-point (¼, ¼, ¼). Charged cells have Kumagai and Oba's correction, with r²SCAN's static permittivity (a mean of 11.6), and the two cells are aligned by the potential at the atoms farthest from the cores. A charge counts only where our own test finds its carriers bound to the defect, and not spread through the cell or along a core. A carrier that only a hybrid's own relaxation would trap is missed.", "search": "At the core the learned potential PET-MAD made 64 relaxations, from unlike sites and from random leaps. At each charge of the main search another learned potential relaxed 44 starts. DFT relaxed 47 structures: the lowest of those and some sites picked for their strain or bonding, and at other charges its own lowest and some with a bond opened, and some in or beside the form in which the clean core traps a pair of carriers. The perfect crystal was searched likewise, with 5 in DFT.", "known_errors": "This kind of calculation missed its small check against measurements. In Si, r²SCAN binds neutral O 44% and neutral B 90% more strongly than measured, and neutral Au 53% more weakly, though measurements average over sites. A weaker check of sites, mostly against images of nitride alloys, passed with 9 of 10: in eight cases in GaN, AlN and diamond (four from one experiment) r²SCAN puts the solute on the observed side of the core, as its size alone would, and in GaN it picks the dislocation that gathers more Al, but not the one that gathers more Mg. Binding energies in other hosts, and the charge levels, are unchecked. In 15 repeats, a cell with 1.8 times the atoms changed r²SCAN's binding by 0.025 eV (3%) on average, and by up to 0.08 eV (20%) for a charged dopant in GaAs. In 5, a longer line changed it by 0.016 eV (1%) on average. In 29 random cases, two searches from different seeds, one twice as wide and neither with exchanges of atoms, gave main values within 0.05 eV in 25. For a vacancy and an interstitial in SiC they differed by 0.6 and 0.7 eV (19 and 66%). In 6 cases the energy at some charge differed by over 0.1 eV, so the other charges and the levels are less sure. On 67 bindings in 14 semiconductors, r²SCAN in VASP differed by 0.024 eV (2%) on average, and at most by 0.18 eV (43%), for Cu in InP. That leaves out five in which VASP ended in another spin state, and those in which it gave no value. In 58 tests of r²SCAN, PBEsol and RPBE on small cells, these settings gave forces within 0.5% of those at 600 eV with the default cores.", "doubts": ["A charged defect's binding here includes the electrostatic potential of a charged line, which depends on the distance to the other core, and in a real crystal on its screening.", "Some of these results are doubtful; see the notes after them."], "charge": {"at_the_core": -1, "in_the_perfect_crystal": 1}, "binding_energy_eV": {"r²SCAN": 1.15, "HSE06": 0.95, "dielectric-dependent r²SCAN hybrid": 1.07}, "by_charge": {"+1": {"r²SCAN at the core": "4 Al at 2.52–2.61 Å, 0.0 μB", "r²SCAN in the perfect crystal": "4 Al at 2.63 Å, 0.0 μB", "binding_eV": {"r²SCAN": 0.16, "HSE06": 0.16}}, "0": {"r²SCAN at the core": "4 Al at 2.54–2.60 Å, 1.0 μB, and metastable, as freeing carriers to a band gains 0.32 eV", "r²SCAN in the perfect crystal": "4 Al at 2.62–2.63 Å, 1.0 μB"}, "−1": {"r²SCAN at the core": "3 Al at 2.46–2.53 Å, 0.0 μB", "r²SCAN in the perfect crystal": "4 Al at 2.62–2.64 Å, 0.0 μB", "binding_eV": {"r²SCAN": 2.88, "HSE06": 2.97}}, "−2": {"r²SCAN at the core": "3 Al at 2.46–2.49 Å, 1.0 μB", "r²SCAN in the perfect crystal": "not calculated"}, "−3": {"r²SCAN at the core": "3 Al at 2.46–2.51 Å, 0.0 μB", "r²SCAN in the perfect crystal": "leaves electrons in a band"}}, "charge_levels": {"about": "Transitions between the charges that count, in eV above the perfect crystal's valence edge, so with no shallow, hydrogen-like ones. HSE06 has only the charges that r²SCAN makes stable, or nearly so, in or near its gap, at the core or in the crystal. The core's are given only within the window in which the clean core stays neutral, as judged by the clean array's bands and by opening a bond to trap two carriers. Here it's narrowed by a deeper trap, which separate runs found by relaxing a guest's charged form without the guest.", "r²SCAN": {"crystal's_gap": 1.52, "in_the_perfect_crystal": {"+1/0": 1.39}, "window": [0.31, 0.63], "at_the_core": {"−1/−3": 0.59}, "binding_eV_with_the_Fermi_level_at_the_window's_ends": [0.56]}, "HSE06": {"crystal's_gap": 1.79, "in_the_perfect_crystal": {"+1/0": 1.62}, "window": [0.31, 0.85], "at_the_core": {"−1/−3": 0.81}, "binding_eV_with_the_Fermi_level_at_the_window's_ends": [0.16, 1.3]}}, "by_place": {"about": "r²SCAN's binding at each unlike place that it relaxed, with the charge +1 there and in the perfect crystal. It leaves out 5 where the defect didn't hold that charge or the other dislocation changed, which may be lower.", "columns": ["x from the core's middle (Å)", "y", "the clean site's volume (% over the crystal's)", "nearest atoms", "binding (eV)"], "rows": [[-2.3, -4.3, -5.6, "4 Al at 2.52–2.61 Å", 0.16], [1.4, -4.2, -5.0, "4 Al at 2.54–2.62 Å", 0.06], [1.4, -4.3, -4.4, "4 Al at 2.54–2.69 Å", 0.0], [-9.9, 10.2, 0.1, "4 Al at 2.62–2.64 Å", -0.01, "between the dislocations"]]}, "structures_in_r²SCAN": {"about": "Of the main states. Atoms are given in Å from the guest, with z along the line, and at the core y normal to {111}. The crystal's nearest neighbours are 2.68 Å apart. A Löwdin charge depends on its basis, and suits only a comparison of the two places.", "clean_core": {"period_ang": 8.74, "in_8.74_ang_of_line": {"rings_of_3_4_5_or_7_atoms": {"5": 4, "7": 8}, "atoms_without_their_four_usual_neighbours": {"Sb bonded to 3 Al and 1 Sb": 4}}, "shortest_and_longest_bonds_ang": {"Al–Sb": [2.61, 2.79], "Sb–Sb": [2.9, 2.9]}, "least_and_greatest_bond_angle_deg": [95, 133]}, "at_the_core": {"ang_from_the_core's_middle": 0.8, "side": "the extra half-plane's (compressed)", "clean_site's_Voronoi_volume_percent_over_the_crystal's": 4.7, "clean_site's_neighbours": {"Al": 3, "Sb": 1}, "electron's_potential_energy_at_the_clean_site_over_the_far_atoms'_eV": -0.8, "nearest_atoms": "3 Al at 2.46–2.53 Å", "ang_off_its_site": 0.78, "host_atoms_that_moved_over_0.3_bonds": 4, "Lowdin_charge_e": -0.23, "moment_added_to_the_cell_muB": 0.0, "charge_correction_eV": 0.06, "atoms": ["Se 0.00 0.00 0.00", "Al -1.00 0.99 -2.02", "Al -0.18 -2.46 -0.03", "Al -0.94 0.95 2.15", "Sb 2.92 0.13 2.00", "Sb -3.51 0.14 2.01", "Sb 0.98 -3.41 2.17", "Sb -0.31 3.58 2.10", "Sb 1.10 -3.39 -2.18", "Sb -3.53 0.17 -2.28", "Sb 0.20 0.12 -4.22", "Sb -0.41 3.64 -2.17", "Sb -2.63 -3.44 -0.10", "Al 4.32 0.99 -0.13", "Al 3.46 -2.45 2.10"]}, "in_the_perfect_crystal": {"nearest_atoms": "4 Al at 2.63 Å", "ang_off_its_site": 0.0, "host_atoms_that_moved_over_0.3_bonds": 0, "Lowdin_charge_e": -0.15, "moment_added_to_the_cell_muB": 0.0, "charge_correction_eV": 0.06, "atoms": ["Se 0.00 0.00 0.00", "Al 2.48 0.88 0.00", "Al 0.00 -2.63 0.00", "Al -1.24 0.88 -2.15", "Al -1.24 0.88 2.15", "Sb -1.24 3.55 2.15", "Sb -3.76 -0.01 2.15", "Sb -1.24 3.55 -2.16", "Sb -3.76 -0.01 -2.16", "Sb 1.26 -3.53 2.18", "Sb 1.26 -3.53 -2.18", "Sb -2.51 -3.53 0.00", "Sb 3.75 -0.01 2.18", "Sb 3.75 -0.01 -2.18", "Sb 2.49 3.55 0.00", "Sb 0.01 -0.01 -4.34", "Sb 0.01 -0.01 4.34"]}}, "notes_on_the_results": {"doubts": ["Atoms over two bonds from the defect moved by up to 1.4 Å, so the core has shifted or been rebuilt, and the value holds for one defect in each 17 Å of line."]}, "run_times": ["r²SCAN relaxation of the host alone in the dipole's cell, with a search for lower electronic states, in our DFT code (576 atoms): 659 s on 32 vCPUs (AMD EPYC).", "a search of a defect's sites and shapes, with the learned potential PET-MAD, 2 runs (576 atoms): 111 to 274 s each on 16 vCPUs (AMD EPYC 9755, Intel Xeon).", "r²SCAN relaxation of the defect in the dipole's cell, with a search for lower electronic states, in our DFT code, 47 runs (576 atoms): 39 to 195 s each on one H100.", "relaxations with a learned potential, and not DFT, 9 runs (576 atoms): 4 to 15 s each on one shared H100.", "r²SCAN relaxation of the host after the guest has left, in the dipole's cell, with a search for lower electronic states, in our DFT code, 6 runs (576 atoms): 49 to 114 s each on one H100.", "HSE06 single point of the defect in the dipole's cell, with a search for lower electronic states, in our DFT code, 4 runs (576 atoms): 74 to 77 s each on one H100.", "HSE06 single point of the host alone in the dipole's cell, with a search for lower electronic states, in our DFT code (576 atoms): 63 s on one H100.", "r²SCAN relaxation of carriers that the clean core traps, in the dipole's cell, with a search for lower electronic states, in our DFT code, 2 runs (576 atoms): 58 to 95 s each on one H100.", "HSE06 single point of carriers that the clean core traps, in the dipole's cell, with a search for lower electronic states, in our DFT code (576 atoms): 68 s on one H100.", "dielectric-dependent r²SCAN hybrid single point of the defect in the dipole's cell, with a search for lower electronic states, in our DFT code (576 atoms): 104 s on one H100.", "dielectric-dependent r²SCAN hybrid single point of the host alone in the dipole's cell, with a search for lower electronic states, in our DFT code (576 atoms): 90 s on one H100.", "r²SCAN relaxation of the host alone in the perfect supercell, with a search for lower electronic states, in our DFT code (576 atoms): 31 s on one H100.", "r²SCAN relaxation of the defect in the perfect supercell, with a search for lower electronic states, in our DFT code, 5 runs (576 atoms): 39 to 91 s each on one H100.", "HSE06 single point of the defect in the perfect supercell, with a search for lower electronic states, in our DFT code, 3 runs (576 atoms): 75 to 76 s each on one H100.", "HSE06 single point of the host alone in the perfect supercell, with a search for lower electronic states, in our DFT code (576 atoms): 67 s on one H100.", "dielectric-dependent r²SCAN hybrid single point of the defect in the perfect supercell, with a search for lower electronic states, in our DFT code (576 atoms): 102 s on one H100.", "dielectric-dependent r²SCAN hybrid single point of the host alone in the perfect supercell, with a search for lower electronic states, in our DFT code (576 atoms): 93 s on one H100."]}